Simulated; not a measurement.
{"formula": "Ca2Mg3Rh2", "space_group": "C2/m", "property": "Bader charges", "method": {"name": "r²SCAN, with Bader's analysis of the density", "program": "our DFT code", "known_error": "In our tests on over 100 crystals, our DFT code's and VASP's mean charges of an element differed by 0.01 e in the median, and by about 0.3 e at most, in perchlorates, where our DFT code's match a calculation with all the electrons."}, "notes": ["Sites are numbered by element in the order of the structure's list, and are given only where an element's atoms differ by 0.05 e or more.", "A Bader charge is not an oxidation state: in a salt it's usually smaller, and in an alloy it also counts how the atoms share the space.", "Our own script averages the atoms' charges, and gives any maximum of the density on a bond between two like atoms of a non-metal or metalloid to those atoms.", "Electrons between the atoms, as in an electride, count as an atom's unless the density has a maximum there."], "values": {"mean_charges_e": {"Ca": 1.29, "Mg": 1.19, "Rh": -3.08}, "charges_of_unlike_sites_e": {"Mg1": 1.36, "Mg2": 1.1}, "mean_basin_volumes_Å3": {"Ca": 15.3, "Mg": 11.1, "Rh": 44.2}}, "structure": {"cell": {"a": 10.438, "b": 4.241, "c": 7.545, "beta": 114.16}, "sites": [["Ca", "4i", 0.3559, 0, 0.2082], ["Mg", "2a", 0, 0, 0], ["Mg", "4i", 0.1439, 0, 0.4337], ["Rh", "4i", 0.3595, 0, 0.7982]], "relaxed_in": "r²SCAN", "starting_structure": "a calculated one from the Alexandria database"}, "ground_state": {"method": "r²SCAN", "program": "our DFT code", "energy_above_hull_meV_per_atom": 9, "magnetic_order": "none"}, "run_times": {"this_property": ["Our DFT code, r²SCAN single point with Bader charges (7 atoms, 576 k-points): 26 s on 4 vCPUs (AMD EPYC)."]}}